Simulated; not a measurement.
{"fragment": "Co(CO)4", "formula": "CoC4O4", "covered_by": "Al*, 13 in the cell, or 14.3 a nm²", "face": "CoAl(110)", "about": "Part of a network of reactions for the thermal atomic layer deposition of CoAl on itself. The slab was cut from the crystal at rev-vdW-DF2's lattice (a = 2.839 Å), and is 6.2 Å thick, with its lowest 50% of atoms held and Al and Co outermost. It's the face that NiAl and RhAl have lowest in rev-vdW-DF2, and its surface energy is 5% above that of CoAl's own lowest, (210), at the middle of the film's range of chemical potentials. In rev-vdW-DF2's tests of this slab with Cl, CO and an adatom, a finer k-mesh than the energies' moved an energy of adsorption by up to 0.02 eV (0.8%), a wider cell (where the site was the same) by 0.006 eV (0.3%), and more held layers by 0.04 eV (1.9%), where the percentages are of those energies' mean size. The clean slab has no moment in rev-vdW-DF2, but r²SCAN+rVV10 has a magnetic state that is 41 meV an atom lower, which isn't used.", "method": "Plane-wave PAW DFT in our DFT code. rev-vdW-DF2 made the structures and vibrations, from starts that learned potentials proposed, and r²SCAN+rVV10, optB88-vdW and RPBE are single points on those structures. optB88-vdW is close kin to rev-vdW-DF2, so their agreement shows little. RPBE has no dispersion, so it binds large fragments too weakly, to the slab and to each other. A star marks what is adsorbed. Energies are electronic, with no zero-point energy unless they say so. PET-MAD ran with D3 dispersion. The slab is Al32Co32, with its lowest 32 atoms held, in a cell of 0.91 nm² by 27.5 Å, with a dipole correction. Its k-mesh is 2×2 shifted for structures and 3×3 shifted for energies, which are extrapolated from a Gaussian smearing of 0.2 eV. Each energy had a search for lower electronic states. rev-vdW-DF2's also tested for a magnet, and the other methods have spin only where it found one. In a bond or a structure the slab's atoms are marked (s) and the layer's (l), and z is from the slab's highest atom under the layer alone. Atoms count as bonded within 1.22 times the sum of their covalent radii plus 0.1 Å, and hollows of different stacking aren't told apart. Wavenumbers are with the slab held still, so by the reduced mass the stretch of a bond to one of its atoms is too low, by up to about half where that atom is much the lighter. The layer is held still too, so the stretch of a heavy atom's bond to one of its light atoms can be several times too low. The layer serves as the surface. Its atoms stay near their places in the lowest arrangement found in which all touch the slab, and none of the slab's moves by over about 1.8 Å. Each energy is taken against that layer alone. Whatever the equation names is added to the whole layer. Whether such a layer would form, or last at a process's temperature, isn't tested here.", "the_layer_alone_in_rev-vdW-DF2": {"copies_by_their_bonds": {"Al to 2 Al and 2 Co": 8, "Al to 2 Al": 3, "no bond to the slab": 2}, "contacts_of_bonding_length_between_copies": {"Al–Al": 30}}, "known_errors": ["Against 9 binding energies of H, O and small molecules on Ru, Rh and Ir, derived from measurements, the mean absolute error was 0.33 eV (29% of the mean size) in rev-vdW-DF2, 0.49 (43%) in r²SCAN+rVV10, 0.33 (29%) in optB88-vdW and 0.29 (25%) in RPBE. In rev-vdW-DF2, all of them were too strong. RPBE's error is mostly that of NH₃ and two alkanes, which it binds too weakly or not at all. In rev-vdW-DF2, 7 differences between them of over 0.2 eV (0.61 on average) were 25% off, and 100% had the right sign. So rev-vdW-DF2 missed our pass mark (0.2 eV and 25%, with differences under 50% off and 85% right in sign). Trends between faces are barely tested. No measured case had a halogen, a precursor or a large ligand, or was on Mo or a compound.", "In all 26 whole reactions that were checked against tabulated enthalpies (of metal halides, carbonyls and RuO₄), all four methods put the way from the gaseous precursor to the film too far uphill, by a mean 1.6 to 1.9 eV a molecule (47% to 57% of the mean size). Their spread doesn't show this error, and how it's shared among the steps is unknown.", "That check is of clean faces. Among spectators only two values were checked, water's binding among O on Ru and CO's barrier to burning among O on Rh (with 0.44 of a layer, against the measured 0.5), and the mean absolute error was 0.18 eV (20% of the mean size) in rev-vdW-DF2, 0.33 (37%) in r²SCAN+rVV10, 0.18 (21%) in optB88-vdW and 0.27 (30%) in RPBE. These are too few for a pass.", "A lower arrangement may exist. A fragment that is no step's reactant has seldom had such a start.", "Of 161 random states and tops on covered faces, a search twice as long from another seed found one lower by over 0.1 eV for 29 (18%), by 1.12 eV at most, and only a higher one for 25. It found one for 1 of the 2 that had none.", "In 14 random cases with no spin in the narrower cells, VASP's r²SCAN+rVV10 gave the saddles' heights over their two ends within 0.008 eV of this program's on average (1.0% of their mean size), and 0.04 eV at worst."], "search": "The learned potential PET-MAD relaxed 112 starts, and then 96 changes to the lowest. The starts brought the free molecule down onto the layer, and as that could bond its centre to the surface, 72 more were docked. Another learned potential relaxed the lowest again, with more starts. DFT relaxed 5 of the proposed structures.", "reaction": "Co(CO)4(g) → Co(CO)4*", "its_energy_eV": {"covered": {"rev-vdW-DF2": -2.5, "r²SCAN+rVV10": -2.45, "optB88-vdW": -2.56, "RPBE": -1.84, "range": "0.72 eV, 31% of their mean size (0.11 eV without RPBE)", "signs": "agree"}, "clean": {"rev-vdW-DF2": -3.9, "r²SCAN+rVV10": -4.07, "optB88-vdW": -3.78, "RPBE": -2.41}}, "rise_from_the_clean_face_eV": {"rev-vdW-DF2": 1.4, "r²SCAN+rVV10": 1.62, "optB88-vdW": 1.21, "RPBE": 0.57, "range": "1.05 eV, 88% of their mean size (0.41 eV without RPBE)", "signs": "agree"}, "in_rev-vdW-DF2": {"bonded": "Co to 1 Al", "bonded_on_the_clean_face": "Co to 2 Al and 2 Co; C to 1 Co (×2)", "bonds_to_the_slab_Å": {"Co1–Al(l)": [2.44]}, "own_bonds_Å": {"Co1–C2": 1.78, "C2–O3": 1.16, "Co1–C4": 1.77, "C4–O5": 1.16, "Co1–C6": 1.78, "C6–O7": 1.16, "Co1–C8": 1.78, "C8–O9": 1.15}, "bader_charge_e": -0.74, "bader_charges_e": {"Co1": 0.24, "C2": 0.86, "O3": -1.13, "C4": 0.86, "O5": -1.14, "C6": 0.85, "O7": -1.14, "C8": 0.97, "O9": -1.11}, "work_function_eV": {"the_layer_alone": 4.09, "with_it": 4.84}, "wavenumbers_cm-1": "13 26 29 41 45 88 89 90 94 96 147 346 354 356 445 482 488 492 530 531 556 563 563 1954 1963 2000 2060", "structure_Å": "Co1 0.00 0.00 6.01; C2 0.50 -1.69 5.79; O3 0.83 -2.80 5.74; C4 -1.72 0.38 5.78; O5 -2.85 0.63 5.70; C6 1.17 1.29 5.66; O7 1.94 2.14 5.52; C8 0.06 0.06 7.79; O9 0.10 0.11 8.94; Al(l) -0.02 -0.06 3.57"}, "doubts": ["Some of these results are doubtful; see the notes after them."], "notes_on_the_results": {"doubts": ["In rev-vdW-DF2 1 of 3 starts of Co(CO)4* on the clean face didn't stay as they were. The lowest of those became Co(CO)3* + CO*, 0.01 eV below the given state, which may be short-lived.", "On PET-MAD 27 of 112 starts of Co(CO)4* on the clean face broke up, so it may split as it lands. Its state is only the lowest that stayed whole."]}, "run_times": ["a search for a fragment's layers with the learned potential PET-MAD (84 atoms): 1,540 s on 16 vCPUs (AMD EPYC).", "anneals by molecular dynamics, and relaxations with a learned potential, and not DFT (77 atoms): 107 s on one shared H100.", "relaxations with a learned potential, and not DFT, 2 runs (77 to 86 atoms): 1 to 34 s each on one shared H100.", "rev-vdW-DF2 relaxation of a slab in our DFT code, 10 runs (77 to 86 atoms): 40 to 906 s each on 16 vCPUs (AMD EPYC, Intel Xeon).", "rev-vdW-DF2 single point on a slab in our DFT code, with a search for lower electronic states, 4 runs (77 to 86 atoms): 37 to 428 s each on 16 vCPUs (AMD EPYC, Intel Xeon).", "a search for a fragment's poses with the learned potential PET-MAD (86 atoms): 1,540 s on 16 vCPUs (Intel Xeon).", "r²SCAN+rVV10 single point on a slab in our DFT code, with a search for lower electronic states, 2 runs (77 to 86 atoms): 196 to 309 s each on 16 vCPUs (Intel Xeon).", "optB88-vdW single point on a slab in our DFT code, with a search for lower electronic states, 2 runs (77 to 86 atoms): 34 to 62 s each on 16 vCPUs (AMD EPYC, Intel Xeon).", "RPBE single point on a slab in our DFT code, with a search for lower electronic states, 2 runs (77 to 86 atoms): 24 to 34 s each on 16 vCPUs (AMD EPYC).", "rev-vdW-DF2 force constants of an adsorbate by finite differences in our DFT code, 2 runs (86 atoms): 244 to 431 s each on 16 vCPUs (AMD EPYC)."]}